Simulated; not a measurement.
{"formula": "FeAuF6", "space_group": "R-3", "property": "effective masses", "method": {"name": "r²SCAN+U without spin–orbit coupling or phonons, as the bare bands' conductivity masses, averaged over each edge's carriers at 300 K", "program": "The DFT code and BoltzTraP2 26.3.1"}, "notes": ["A carrier's mass is the harmonic mean over directions.", "The distance to the next band is the least at one k-point, among the states within 0.1 eV of the edge.", "A density-of-states mass is that of one band with both spins which would hold as many carriers.", "Spin–orbit coupling on its heavy atoms can change the masses markedly.", "The moments are held in their order, which a real crystal may have lost at 300 K. Another order, even of nearly the same energy, can halve or double a heavy mass.", "These masses can depend strongly on the U, and with the same U two codes differed by a quarter in one of our tests. Real carriers in such a crystal may hop as small polarons, which are left out.", "Coordinates of k are in the reciprocal axes of the conventional cell.", "The remaining notes are on the crystal's structure and ground state.", "r²SCAN+U can choose the wrong magnetic order, or give one to a crystal that really has none."], "caution": "Some of these results are doubtful; see the notes after them.", "structure": {"cell": {"a": 5.136, "c": 14.135}, "sites": [["Fe", "3a", 0, 0, 0], ["Au", "3b", 0, 0, 0.5], ["F", "18f", 0.0168, 0.3735, 0.7457]], "relaxed_in": "r²SCAN+U (U = 2.5 eV on Fe)", "starting_structure": "a calculated one, made by putting other elements into a structure from the Materials Project or the Crystallography Open Database and relaxing it with the learned potential PET-OMat"}, "values": {"electron_mass_mₑ": 3.4, "electron_masses_by_direction_mₑ": {"in the ab plane": 5.0, "along c": 2.1}, "electron_density_of_states_mass_mₑ": 7.1, "effective_density_of_conduction_states_at_300_K_per_cm3": 4.7e+20, "conduction_bottom_at": "near k = (0.02, 0.39, 0.93)", "distance_to_the_next_conduction_band_of_its_spin_eV": 0.19, "distance_to_the_conduction_bottom_of_the_other_spin_eV": 1.41, "hole_mass_mₑ": 2.2, "hole_masses_by_direction_mₑ": {"in the ab plane": 2.1, "along c": 2.5}, "hole_density_of_states_mass_mₑ": 3.8, "effective_density_of_valence_states_at_300_K_per_cm3": 1.9e+20, "valence_top_at": "zone-boundary point k = (0.5, 0, 0.5)", "distance_to_the_next_valence_band_of_its_spin_eV": 0.08, "distance_to_the_valence_top_of_the_other_spin_eV": 0.88}, "ground_state": {"method": "r²SCAN+U", "program": "dft", "energy_above_hull_meV_per_atom": 88, "magnetic_order": "ferrimagnetic"}, "notes_on_the_results": {"notes": ["HSE06 puts the conduction bottom at zone-boundary point k = (0, 0.5, 1), so the electrons' masses may differ from these.", "The gap of these bands, 1.30 eV, is well under HSE06's, 2.69, but HSE06 can overstate the gaps of such compounds, so either may be the nearer.", "The remaining notes are on the crystal's structure and ground state.", "The crystal has moments on Au, which has no U, and in our tests on such compounds the gap in r²SCAN+U was typically a third of HSE06's."], "on_the_method": {"known_error": "We have no test on magnets or on bands as narrow as its electrons', whose masses depend strongly on the functional and the U, and whose real carriers often hop as small polarons."}}, "run_times": {"this_property": ["r²SCAN+U single point with band energies, 5 runs (8 atoms, 432 k-points, spin-polarised): from 9 s (bands at 78 k-points) to 19 s (bands at 320 k-points) on 16 vCPUs (AMD EPYC), summing to 74 s.", "r²SCAN+U single point with band energies (8 atoms, 432 k-points, bands at 1 k-point, spin-polarised): 16 s on 4 vCPUs (AMD EPYC).", "BoltzTraP2, band interpolation and Boltzmann transport (8 atoms, 4 bands, 608 irreducible k-points): 8 s on 4 vCPUs (AMD EPYC).", "Together these used 21 vCPU-minutes."]}}